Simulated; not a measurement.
{"formula": "CdC4N2H4Cl2", "space_group": "C2/m", "property": "point defect", "of": {"defect": "C vacancy"}, "method": {"name": "r²SCAN+rVV10 supercell at one k-point, searched from several starting structures in PBEsol, corrected for its size, and set against HSE06's band edges", "program": "VASP 6.6.1, with our DFT code for the band edges and the permittivity, and pydefect 0.10.1 for the correction"}, "notes": ["Charges from +2 to −2 were calculated, in a supercell of 78 atoms whose images lie 9.9 Å apart. There, at one mean-value k-point, away from Γ, VASP relaxed nine defect structures with PBEsol, and then, with r²SCAN+rVV10, the best at each charge that the defect held. A relaxation stops, often at its first step in the second functional, once it is predicted to gain under 4 meV more in the first or 8 meV in the second, and that gain is counted. One that runs out of steps may have up to 50 meV left. The size correction (after Kumagai and Oba) uses a static permittivity of 4.3 to 5.3 by axis.", "The remaining notes are on the crystal's structure and ground state.", "The gap in r²SCAN+rVV10 is typically 20 to 30% too narrow, by our tests."], "caution": "Some of these results are doubtful; see the notes after them.", "values": {"host_band_gap_eV": 3.85, "stable_charges": [2, 1, 0, -1], "transition_levels": [{"charges": "+2/+1", "above_valence_band_eV": 0.22, "below_conduction_band_eV": 3.63}, {"charges": "+1/0", "above_valence_band_eV": 1.59, "below_conduction_band_eV": 2.26}, {"charges": "0/-1", "above_valence_band_eV": 3.3, "below_conduction_band_eV": 0.55}], "formation_energy_with_fermi_level_at_valence_band_top_eV": {"+2": 0.59, "+1": 0.81, "0": 2.4, "-1": 5.7, "-2": 10.21}, "formation_energy_with_fermi_level_in_mid_gap_eV": 2.4, "growth_for_these_energies": {"chemical_potentials_from_elements_at_0_K_eV": {"C": 0.0}, "in_equilibrium_with": ["the phases into which the crystal would decompose, in its place", "elemental C", "solid CdCl₂ from the Materials Project", "solid Cd(NH₃)₂Cl₂ from the Materials Project"]}, "unpaired_electrons": {"+2": 0, "+1": 1, "0": 0, "-1": 1}, "capture_of_a_carrier": {"charge_before": 1, "captures": "electron", "zero_phonon_line_eV": 2.26, "relaxation_energy_eV": 0.73, "mean_phonon_energy_meV": 67, "huang_rhys_factor": null, "classical_barrier_to_nonradiative_capture_eV": 0.79, "emission_peak_if_radiative_eV": 1.52, "emission_width_at_300_K_eV": 0.56}}, "structure": {"cell": {"a": 11.722, "b": 7.524, "c": 3.725, "beta": 94.37}, "sites": [["Cd", "2a", 0, 0, 0], ["C", "8j", 0.0912, 0.4078, 0.9104], ["N", "4g", 0, 0.3164, 0], ["H", "8j", 0.1647, 0.3332, 0.8348], ["Cl", "4i", 0.1578, 0, 0.537]], "relaxed_in": "r²SCAN+rVV10", "starting_structure": "a measured one from the Crystallography Open Database"}, "ground_state": {"method": "r²SCAN+rVV10", "program": "our DFT code", "energy_above_hull_meV_per_atom": 196, "magnetic_order": "none"}, "notes_on_the_results": {"notes": ["Aligned by the mean electrostatic potential, HSE06's valence-band top lies 0.56 eV below r²SCAN+rVV10's, and its conduction-band bottom 0.48 eV above r²SCAN+rVV10's, whose gap is 2.81 eV with the supercell's settings. Unless it is said below, a deep level stays put while those edges move, so its depth changes by that edge's shift.", "At a charge of 0, one H atom nearby moves 1.1 Å, into the empty site, and then has 1 N at 1.02 Å, while one other H atom moves 0.6 Å. At a charge of −1, with one unpaired electron and 64% of the atoms' spin on one N and one C, one H atom nearby moves 1.3 Å, into the empty site, and then has 1 C at 1.09 Å. At a charge of +1, with one unpaired electron and 74% of the atoms' spin on two C and one N, one Cl atom nearby moves 1.1 Å towards the site, and then has 1 C at 1.72 Å, and 4 atoms have between them formed 1 H–N bond of 1.02 Å and 1 C–Cl bond of 1.72 Å. At a charge of +2, one H atom nearby moves 1.2 Å, and then has 1 C at 1.10 Å, while 2 other H atoms move 0.6 to 1.1 Å, and 4 atoms have between them formed 1 H–N bond of 1.03 Å and 1 C–Cl bond of 1.69 Å.", "At a charge of −2 it or the atoms near it can rearrange, but the best such structure that was found misses being stable by 0.66 eV where it comes nearest: one H atom nearby moves 1.3 Å, into the empty site, and then has 1 C at 1.09 Å.", "By these energies the crystal can't form from Cl₂, H₂ and N₂ at 1000 K and 1 bar (−1.20 eV for Cl, −0.71 eV for H and −1.03 eV for N), so, of the growths that its competing phases allow, the one that needs the least of those gases is taken, whether or not it is the best. These energies put the crystal 194 meV per atom above its competing phases of other formulas, so it is taken as level with them, which narrows the chemical potentials' range or fixes them.", "At a charge of +1 the defect can capture an electron from the conduction-band bottom, which frees 2.26 eV. The atoms then move, by 9.7 amu^½ Å in mass-weighted distance, and give 0.73 eV to phonons, so the emission peaks at 1.52 eV. Of that relaxation, 0.23 eV is the correction for the cell's size, mostly for the ions' polarisation beyond it. The motion and its forces are only those within the cell. By the forces that set off that motion, the phonons' mean energy is 67 meV, and so the Huang–Rhys factor is 11. That makes the band 0.52 eV wide at half its height in the cold, and 0.56 eV at 300 K. The two states' parabolas cross 0.79 eV up, which is the classical barrier to capture without light. Any error in HSE06's gap passes into these energies. Stiff modes rule the phonons' mean energy, and far softer ones the atoms' motion, so that Huang–Rhys factor can't be trusted. The electron is taken from its band's edge, though by this method it first traps itself in this crystal, by 0.36 eV, which would lower the zero-phonon line by as much. In our tests in GaN, this method's emission peaks were 0.15 to 0.9 eV too low.", "That near the valence-band top, and at so high a charge, (+2/+1) may not lie in the gap at all, given the error of the correction for the cell's size.", "No growth is in equilibrium with so unstable a crystal. Its own atoms' chemical potentials are on average 0.19 eV higher than those that are used, and one element's may be many times that, which would shift the formation energies, but not the levels.", "The size correction reaches 1.7 eV, so the energy at a charge of −2 is less sure. The level (+2/+1) lies inside r²SCAN's own valence band, and would leave the gap if it moved with that edge to HSE06's. Only the nearest neighbours are listed, so longer bonds may be left out. HSE06 often makes so wide a gap too narrow, by a few tenths of an eV or, in the widest, by over 2 eV, so levels may lie further from one edge or both than is given, and one just inside the true gap may be missed. The edges' error also passes into the formation energies of charged states, and of those with a shallow or localised carrier."], "on_the_method": {"known_error": "This sort of defect wasn't checked systematically, but donors' levels deeper than 0.1 eV were 0.4 eV from measured ones on average, and anion vacancies' 0.6 eV; formation energies were 0.5 eV off for Schottky and Frenkel pairs, nearly all in halides, and a like calculation of neutral oxygen vacancies was 0.8 eV off."}}, "run_times": {"this_property": ["Our DFT code, r²SCAN single point, 2 runs (13 atoms): 7 s (54 k-points) and 14 s (240 k-points) on 4 vCPUs (AMD EPYC).", "Our DFT code, r²SCAN single point with band energies (13 atoms, 54 k-points, bands at 118 k-points): 6 s on 16 vCPUs (AMD EPYC).", "Our DFT code, r²SCAN single point with band energies, 2 runs (13 atoms, 54 k-points): 6 s (bands at 35 k-points) and 6 s (bands at 15 k-points) on 4 vCPUs (AMD EPYC).", "Our DFT code, HSE06 single point with band energies (13 atoms, 54 k-points, bands at 4 k-points): 40 s on 16 vCPUs (Intel Xeon).", "Our DFT code, r²SCAN single point with band energies (13 atoms, 135 k-points, bands at 4 k-points): 11 s on 4 vCPUs (AMD EPYC).", "Our DFT code, r²SCAN DFPT Γ-point phonons, permittivity and Born charges with their ground state (13 atoms, 54 k-points, further k-points of its own for the field's response): 19 s on 16 vCPUs (AMD EPYC).", "pydefect, finite-size charge corrections, 15 runs: 2 to 3 s each on 4 vCPUs, summing to 39 s.", "Its runs, timed or not, include those on the perfect crystal, and any on an element, but not those behind its hull of competing phases."]}}